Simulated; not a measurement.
{"series": "Ions by the loss of allyl from Co(allyl)(CO)ₙ, in the gas", "what_changes": "the number of CO ligands, n", "about": "These values are gathered from the members' own records, and the series may have further members that aren't given here. A pair of members is compared in the methods that have both. The methods disagree on it if two put it in opposite orders, each by more than any stated margin, and it's otherwise too close to tell if one is within that margin. Signs are counted likewise. A percentage is null where the mean size is within the margin. Agreement between methods doesn't show that they're right.", "quantities": [{"quantity": "the threshold at 0 K of dissociative attachment, with the electron on what is lost, in eV", "methods_and_checks": ["A threshold is the least energy that an electron has to bring for the parts at rest, with no barrier or resonance calculated, and a negative one means that the step gives out energy. Single points in PySCF, in a triple-zeta basis with diffuse functions (quadruple zeta for CCSD(T)), on ωB97X-D3(BJ) structures, with a shared spin–orbit shift and, unless the value is vertical, zero-point energy. A member may never have been made. Each ion has the lowest form that any start reached. Other isomers weren't searched for, and may lie lower. Thresholds of attachment aren't checked against measurements."], "members": [{"member": "e⁻ + Co(allyl) → Co + allyl⁻", "ωB97M-V": 1.48, "PBE0-D3(BJ)": 1.33, "r²SCAN-D4": 1.49, "B2GP-PLYP-D3(BJ)": 1.37, "CCSD(T)": 1.69}, {"member": "e⁻ + Co(allyl)(CO) → Co(CO) + allyl⁻", "note": "In ωB97M-V, Co(CO) is a mixture of spins (⟨S²⟩ is 0.99, against 0.75 for a pure doublet), and no energy is corrected for that.", "ωB97M-V": 2.16, "PBE0-D3(BJ)": 2.28, "r²SCAN-D4": 2.36, "B2GP-PLYP-D3(BJ)": 2.46, "CCSD(T)": 2.38}, {"member": "e⁻ + Co(allyl)(CO)2 → Co(CO)2 + allyl⁻", "note": "ωB97M-V is 0.72 eV from CCSD(T) for this value, so the main value is unsure. In the reference determinant of B2GP-PLYP-D3(BJ), Co(CO)2 is a mixture of spins (⟨S²⟩ is 0.92, against 0.75 for a pure doublet), which makes B2GP-PLYP-D3(BJ) less sure.", "ωB97M-V": 1.89, "PBE0-D3(BJ)": 2.04, "r²SCAN-D4": 2.45, "B2GP-PLYP-D3(BJ)": 2.44, "CCSD(T)": 2.61}, {"member": "e⁻ + Co(allyl)(CO)3 → Co(CO)3 + allyl⁻", "note": "The double hybrid lies 1.67 eV outside the other functionals' range for this value. Either side may be wrong, as where one determinant describes a species badly. In the reference determinant of B2GP-PLYP-D3(BJ), Co(CO)3 is a mixture of spins (⟨S²⟩ is 1.42, against 0.75 for a pure doublet), which makes B2GP-PLYP-D3(BJ) less sure.", "ωB97M-V": 1.63, "PBE0-D3(BJ)": 1.66, "r²SCAN-D4": 2.06, "B2GP-PLYP-D3(BJ)": 3.73}], "agreement": {"margin": 0.05, "all methods": {"on_each_member's_sign": {"agree": 4, "disagree": 0}, "on_each_pair's_order": {"agree": 3, "disagree": 3}}, "PBE0-D3(BJ) against ωB97M-V": {"on_each_member's_sign": {"agree": 4, "disagree": 0}, "on_each_pair's_order": {"agree": 6, "disagree": 0}, "mean_difference": 0.0375, "mean_absolute_difference_as_percent_of_the_mean_size": 6.3, "mean_absolute_difference_in_changes_between_members_as_percent_of_their_mean_size": 43.0}, "r²SCAN-D4 against ωB97M-V": {"on_each_member's_sign": {"agree": 4, "disagree": 0}, "on_each_pair's_order": {"agree": 5, "disagree": 1}, "mean_difference": 0.3, "mean_absolute_difference_as_percent_of_the_mean_size": 16.8, "mean_absolute_difference_in_changes_between_members_as_percent_of_their_mean_size": 81.7}, "B2GP-PLYP-D3(BJ) against ωB97M-V": {"on_each_member's_sign": {"agree": 4, "disagree": 0}, "on_each_pair's_order": {"agree": 3, "disagree": 2, "too_close_to_tell": 1}, "mean_difference": 0.71, "mean_absolute_difference_as_percent_of_the_mean_size": 42.7, "mean_absolute_difference_in_changes_between_members_as_percent_of_their_mean_size": 299.1}, "CCSD(T) against ωB97M-V": {"on_each_member's_sign": {"agree": 3, "disagree": 0}, "on_each_pair's_order": {"agree": 2, "disagree": 1}, "mean_difference": 0.383, "mean_absolute_difference_as_percent_of_the_mean_size": 20.8, "mean_absolute_difference_in_changes_between_members_as_percent_of_their_mean_size": 75.0}}}, {"quantity": "the threshold at 0 K of dissociative ionisation, in eV", "methods_and_checks": ["A threshold is the least energy that an electron has to bring for the parts at rest, with no barrier or resonance calculated, and a negative one means that the step gives out energy. Single points in PySCF, in a triple-zeta basis with diffuse functions (quadruple zeta for CCSD(T)), on ωB97X-D3(BJ) structures, with a shared spin–orbit shift and, unless the value is vertical, zero-point energy. A member may never have been made. Each ion has the lowest form that any start reached. Other isomers weren't searched for, and may lie lower. The check that follows covers only the members that are marked as within it. On 16 measured thresholds of dissociative ionisation (of halomethanes, three hydrides and three carbonyls), ωB97M-V is off by a mean of 0.25 eV (2.1%), which passes the limit of 3% that was set beforehand, as do its trends."], "members": [{"member": "e⁻ + Co(allyl) → Co⁺ + allyl + 2 e⁻", "ωB97M-V": 9.21, "PBE0-D3(BJ)": 9.35, "r²SCAN-D4": 9.8, "B2GP-PLYP-D3(BJ)": 9.25, "CCSD(T)": 9.56}, {"member": "e⁻ + Co(allyl)(CO) → Co(CO)⁺ + allyl + 2 e⁻", "note": "ωB97M-V is 0.53 eV from CCSD(T) for this value, so the main value is unsure. CCSD(T) is unsure, since its triples move it by 0.74 eV for this value.", "ωB97M-V": 9.26, "PBE0-D3(BJ)": 9.47, "r²SCAN-D4": 9.97, "B2GP-PLYP-D3(BJ)": 9.57, "CCSD(T)": 9.79}, {"member": "e⁻ + Co(allyl)(CO)2 → Co(CO)2⁺ + allyl + 2 e⁻", "note": "ωB97M-V is 1.20 eV from CCSD(T) for this value, so the main value is unsure. CCSD(T) is unsure, since its triples move it by 1.56 eV for this value.", "ωB97M-V": 9.03, "PBE0-D3(BJ)": 9.29, "r²SCAN-D4": 10.13, "B2GP-PLYP-D3(BJ)": 10.65, "CCSD(T)": 10.23}, {"member": "e⁻ + Co(allyl)(CO)3 → Co(CO)3⁺ + allyl + 2 e⁻", "note": "ωB97M-V lies 0.30 eV outside the other functionals' range for this value, so the main value is unsure. In smaller compounds of transition metals where it did so, CCSD(T) usually lay towards the others. The double hybrid lies 0.98 eV outside the other functionals' range for this value. Either side may be wrong, as where one determinant describes a species badly.", "ωB97M-V": 8.97, "PBE0-D3(BJ)": 9.28, "r²SCAN-D4": 10.21, "B2GP-PLYP-D3(BJ)": 11.19}], "agreement": {"margin": 0.05, "all methods": {"on_each_member's_sign": {"agree": 4, "disagree": 0}, "on_each_pair's_order": {"agree": 0, "disagree": 5, "too_close_to_tell": 1}}, "PBE0-D3(BJ) against ωB97M-V": {"on_each_member's_sign": {"agree": 4, "disagree": 0}, "on_each_pair's_order": {"agree": 4, "disagree": 0, "too_close_to_tell": 2}, "mean_difference": 0.23, "mean_absolute_difference_as_percent_of_the_mean_size": 2.5, "mean_absolute_difference_in_changes_between_members_as_percent_of_their_mean_size": 53.3}, "r²SCAN-D4 against ωB97M-V": {"on_each_member's_sign": {"agree": 4, "disagree": 0}, "on_each_pair's_order": {"agree": 0, "disagree": 5, "too_close_to_tell": 1}, "mean_difference": 0.91, "mean_absolute_difference_as_percent_of_the_mean_size": 10.0, "mean_absolute_difference_in_changes_between_members_as_percent_of_their_mean_size": 222.9}, "B2GP-PLYP-D3(BJ) against ωB97M-V": {"on_each_member's_sign": {"agree": 4, "disagree": 0}, "on_each_pair's_order": {"agree": 0, "disagree": 5, "too_close_to_tell": 1}, "mean_difference": 1.05, "mean_absolute_difference_as_percent_of_the_mean_size": 11.5, "mean_absolute_difference_in_changes_between_members_as_percent_of_their_mean_size": 747.6}, "CCSD(T) against ωB97M-V": {"on_each_member's_sign": {"agree": 3, "disagree": 0}, "on_each_pair's_order": {"agree": 0, "disagree": 2, "too_close_to_tell": 1}, "mean_difference": 0.693, "mean_absolute_difference_as_percent_of_the_mean_size": 7.6, "mean_absolute_difference_in_changes_between_members_as_percent_of_their_mean_size": 369.6}}}, {"quantity": "the threshold at 0 K of dissociative attachment, with the electron on what remains, in eV", "methods_and_checks": ["A threshold is the least energy that an electron has to bring for the parts at rest, with no barrier or resonance calculated, and a negative one means that the step gives out energy. Single points in PySCF, in a triple-zeta basis with diffuse functions (quadruple zeta for CCSD(T)), on ωB97X-D3(BJ) structures, with a shared spin–orbit shift and, unless the value is vertical, zero-point energy. A member may never have been made. Each ion has the lowest form that any start reached. Other isomers weren't searched for, and may lie lower. Thresholds of attachment aren't checked against measurements."], "members": [{"member": "e⁻ + Co(allyl) → Co⁻ + allyl", "ωB97M-V": 0.97, "PBE0-D3(BJ)": 0.86, "r²SCAN-D4": 0.91, "B2GP-PLYP-D3(BJ)": 0.97, "CCSD(T)": 1.1}, {"member": "e⁻ + Co(allyl)(CO) → Co(CO)⁻ + allyl", "note": "In ωB97M-V, Co(CO)⁻ is a mixture of spins (⟨S²⟩ is 2.25, against 2.00 for a pure triplet), and no energy is corrected for that.", "ωB97M-V": 2.03, "PBE0-D3(BJ)": 1.88, "r²SCAN-D4": 1.69, "B2GP-PLYP-D3(BJ)": 2.12, "CCSD(T)": 1.89}, {"member": "e⁻ + Co(allyl)(CO)2 → Co(CO)2⁻ + allyl", "note": "The methods disagree on the spin of Co(CO)2⁻: the triplet is lower in B2GP-PLYP-D3(BJ), by up to 0.11 eV. The relaxed Co(CO)2⁻ is taken as the singlet in every method. ωB97M-V is 0.77 eV from CCSD(T) for this value, so the main value is unsure. Its own record has more doubts.", "ωB97M-V": 1.69, "PBE0-D3(BJ)": 1.56, "r²SCAN-D4": 1.76, "B2GP-PLYP-D3(BJ)": 3.36, "CCSD(T)": 2.46}, {"member": "e⁻ + Co(allyl)(CO)3 → Co(CO)3⁻ + allyl", "note": "ωB97M-V lies 0.31 eV outside the other functionals' range for this value, so the main value is unsure. In smaller compounds of transition metals where it did so, CCSD(T) usually lay towards the others. The double hybrid lies 1.06 eV outside the other functionals' range for this value. Either side may be wrong, as where one determinant describes a species badly.", "ωB97M-V": 0.84, "PBE0-D3(BJ)": 0.53, "r²SCAN-D4": 0.28, "B2GP-PLYP-D3(BJ)": -0.78}], "agreement": {"margin": 0.05, "all methods": {"on_each_member's_sign": {"agree": 3, "disagree": 1}, "on_each_pair's_order": {"agree": 5, "disagree": 1}}, "PBE0-D3(BJ) against ωB97M-V": {"on_each_member's_sign": {"agree": 4, "disagree": 0}, "on_each_pair's_order": {"agree": 6, "disagree": 0}, "mean_difference": -0.175, "mean_absolute_difference_as_percent_of_the_mean_size": 12.7, "mean_absolute_difference_in_changes_between_members_as_percent_of_their_mean_size": 14.5}, "r²SCAN-D4 against ωB97M-V": {"on_each_member's_sign": {"agree": 4, "disagree": 0}, "on_each_pair's_order": {"agree": 5, "disagree": 1}, "mean_difference": -0.222, "mean_absolute_difference_as_percent_of_the_mean_size": 18.6, "mean_absolute_difference_in_changes_between_members_as_percent_of_their_mean_size": 50.6}, "B2GP-PLYP-D3(BJ) against ωB97M-V": {"on_each_member's_sign": {"agree": 3, "disagree": 1}, "on_each_pair's_order": {"agree": 5, "disagree": 1}, "mean_difference": 0.035, "mean_absolute_difference_as_percent_of_the_mean_size": 61.1, "mean_absolute_difference_in_changes_between_members_as_percent_of_their_mean_size": 232.2}, "CCSD(T) against ωB97M-V": {"on_each_member's_sign": {"agree": 3, "disagree": 0}, "on_each_pair's_order": {"agree": 2, "disagree": 1}, "mean_difference": 0.253, "mean_absolute_difference_as_percent_of_the_mean_size": 22.2, "mean_absolute_difference_in_changes_between_members_as_percent_of_their_mean_size": 85.8}}}]}